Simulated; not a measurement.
{"formula": "Y6Mg23Ga", "space_group": "Fm-3m", "property": "electron–phonon coupling and superconductivity", "method": {"name": "Harmonic phonons and their coupling to the electrons by linear response in r²SCAN, without spin–orbit coupling, and then the isotropic Eliashberg equations, with an assumed μ* of 0.13, the conventional value (arXiv:cond-mat/9604124), which we take at the phonons' root mean square energy", "program": "dft", "known_error": "In our tests on 39 superconductors it gave 0.3 to 5.5 times the measured transition temperature, and typically 1.3 times, on 20 its λ was typically 1.5 times the value inferred from experiment, and a few metals that hardly superconduct, or don't, got transitions of up to 12 K."}, "notes": ["The mesh of phonons stands for a supercell 14 Å wide. The electrons' smearing of 0.4 eV, with which the phonons were calculated, can hide a weak charge-density wave. For the sums over the Fermi surface, the phonons and their coupling were interpolated onto a much denser mesh.", "A transition temperature of zero means that none was found down to 0.1 K."], "caution": "Some of these results are doubtful; see the notes after them.", "structure": {"cell": {"a": 14.318}, "sites": [["Y", "24e", 0.298, 0, 0], ["Mg", "4a", 0, 0, 0], ["Mg", "24d", 0, 0.25, 0.25], ["Mg", "32f", 0.1215, 0.1215, 0.1215], ["Mg", "32f", 0.3319, 0.3319, 0.3319], ["Ga", "4b", 0.5, 0.5, 0.5]], "relaxed_in": "r²SCAN", "starting_structure": "a guess, made by putting other elements into another crystal's structure, and relaxing or resizing it with learned potentials"}, "values": {"electron_phonon_coupling_lambda": 0.25, "lambda_by_the_element_that_moves": {"Y": 0.09, "Mg": 0.15, "Ga": 0.02}, "three_lowest_branches_share_of_lambda_percent": 15, "most_strongly_coupled_share_of_the_zone_that_gives_half_of_lambda_percent": 48, "superconducting_temperature_K": 0.0, "superconducting_temperature_at_other_mu_star_K": {"0.10": 0, "0.16": 0}, "superconducting_temperature_anisotropic_K": 0.0, "sommerfeld_coefficient_with_phonon_enhancement_mJ_per_K2_per_mol_of_formula_units": 40, "states_of_both_spins_at_fermi_level_per_eV_per_atom": 0.45, "plasma_energy_eV": 2.5, "root_mean_square_fermi_speed_1e6_m_per_s": 0.36, "coupling_weighted_logarithmic_mean_phonon_energy_meV": 14, "coupling_weighted_root_mean_square_phonon_energy_meV": 19, "lambda_times_mean_square_phonon_energy_meV2": 90, "phonon_energy_below_which_half_of_lambda_lies_meV": 16, "highest_phonon_energy_meV": 40}, "ground_state": {"method": "r²SCAN", "program": "dft", "energy_above_hull_meV_per_atom": 0, "magnetic_order": "none"}, "notes_on_the_results": {"notes": ["The density of states is averaged over much less than 0.1 eV, and a mean over that range differs from it.", "With an eighth of the points on the mesh for the Fermi surface, λ comes out 14% lower. The density of states on the mesh for the Fermi surface is 4% above the converged one, so λ is probably about as much too high. The figure that is given for the states at the Fermi level is the converged one, and not the mesh's. The phonons' own mesh wasn't refined. At q = (0.5, 0.5, 0.5) in the reciprocal axes of the cell that is given, where a distortion would double the primitive cell, the phonons are merely interpolated, so an instability there could be missed."]}, "run_times": {"this_property": ["r²SCAN single point (30 atoms, 16 k-points): 19 s on 4 vCPUs (Intel Xeon).", "r²SCAN single point (30 atoms, 5×5×5 k-mesh): 12 s on 16 vCPUs (Intel Xeon).", "r²SCAN relaxation (30 atoms, 4×4×4 k-mesh, 2 steps): 5 s on 16 vCPUs (AMD EPYC).", "r²SCAN DFPT electron–phonon coupling with its ground state, Boltzmann resistivity and Eliashberg equations (30 atoms, 32 k-points, 4-point q-mesh, 864-point fine k- and q-mesh): 6.0 h on 60 vCPUs (Intel Xeon).", "Together these used 363 vCPU-hours."]}}